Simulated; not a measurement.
{"formula": "CdGa4As4S", "space_group": "R3m", "property": "surface energy and band edges", "of": {"face": "(0 0 0 1)", "terminations": ["half a plane of Cd, with As at 2.59 Å beneath it as cut", "half a plane of Cd, with S at 1.09 Å beneath it as cut"]}, "method": {"name": "r²SCAN on a slab", "program": "dft"}, "notes": ["The cut leaves half of one plane on each side, and a face that ends in a whole plane can have very different values.", "The cut breaks 10.7 Cd–S (2.56 Å) and 3.6 Cd–As (2.59 Å) bonds per nm², for the two new faces together.", "The slab's two sides differ, so its energy and stress are their means, and any pair of numbers is in the order of the terminations.", "The slab is bare and stoichiometric. A learned potential (PET-OMat) chose its cut."], "caution": "Some of these results are doubtful; see the notes after them.", "structure": {"cell": {"a": 4.02, "c": 49.762}, "sites": [["Cd", "3a", 0, 0, 0], ["Ga", "3a", 0, 0, 0.1997], ["Ga", "3a", 0, 0, 0.4016], ["Ga", "3a", 0, 0, 0.5984], ["Ga", "3a", 0, 0, 0.8006], ["As", "3a", 0, 0, 0.0521], ["As", "3a", 0, 0, 0.2492], ["As", "3a", 0, 0, 0.4512], ["As", "3a", 0, 0, 0.8502], ["S", "3a", 0, 0, 0.6447]], "relaxed_in": "r²SCAN", "starting_structure": "a calculated one from the Materials Project", "slab": {"atoms": 40, "thickness_A": 33.2, "surface_cell": {"a": 4.02, "b": 6.96, "gamma": 90.0}}}, "values": {"mean_surface_energy_J_per_m2": null, "ionisation_energy_eV": null, "electron_affinity_eV": null}, "ground_state": {"method": "r²SCAN", "program": "dft", "energy_above_hull_meV_per_atom": 7, "magnetic_order": "none"}, "notes_on_the_results": {"notes": ["As cut, the slab has an electric field inside, from a polar cut or from charge that passes between its sides, and it wasn't relaxed. Another termination of this face needn't have one. Such a field tilts a slab's levels, and makes its energy depend on its thickness. So its figures are unreliable, and none is given as a value.", "The remaining notes are on the crystal's structure and ground state.", "At its size, the gap in r²SCAN is typically 20 to 40% too narrow, by our tests, and can be under half the real one."], "on_the_method": {"known_error": "None applies, since it gives no value."}}, "run_times": {"this_property": ["The learned potential PET-OMat, first guess at the structure, which DFT may not use (10 atoms): 10 s on 4 vCPUs (AMD EPYC).", "The learned potential PET-OMat, screening and relaxations of candidate slabs, 4 runs (at most 128 atoms): from 35 s (1 face) to 8.2 min (14 faces) on 16 vCPUs, summing to 11 min.", "r²SCAN relaxation in a fixed cell, 4 runs (cell with vacuum): from 85 s (60 atoms, 6 k-points, 5 steps) to 5.8 min (90 atoms, 6 k-points, 5 steps) on 16 vCPUs (AMD EPYC), summing to 14 min.", "r²SCAN single point, 17 runs: from 26 s (20 atoms, 80 k-points) to 9.1 min (100 atoms, 28 k-points, cell with vacuum) on 16 vCPUs (AMD EPYC), summing to 46 min.", "r²SCAN single point, 2 runs (10 atoms): 39 s (119 k-points) and 56 s (170 k-points) on 4 vCPUs (AMD EPYC).", "r²SCAN single point with band energies, 2 runs (90 atoms, cell with vacuum): 5.0 min (7 k-points, bands at 15 k-points) and 6.3 min (10 k-points, bands at 17 k-points) on 16 vCPUs (AMD EPYC).", "r²SCAN single point with band energies (10 atoms, 100 k-points, bands at 1 k-point): 14 s on 4 vCPUs (AMD EPYC).", "HSE06 single point (10 atoms, 100 k-points): 33 s on 16 vCPUs (AMD EPYC).", "HSE06 single point (60 atoms, 3 k-points, cell with vacuum): 74 min on 16 vCPUs (AMD EPYC).", "HSE06 single point (60 atoms, 4 k-points, cell with vacuum): 39 min on 32 vCPUs (AMD EPYC).", "Together these used 63 vCPU-hours.", "These runs were for 5 cuts of its faces together."]}}